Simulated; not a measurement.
{"formula": "RbInSiO4", "space_group": "P31c", "property": "spin–orbit splittings at the band edges", "method": {"name": "r²SCAN with spin–orbit coupling", "program": "dft", "known_error": "In our tests on 11 semiconductors with no atom heavier than tellurium, r²SCAN's split-off energies were typically 5% under the measured ones (in Carrier and Wei, arXiv:cond-mat/0403409), while its gaps are usually too narrow, and its spin splittings have had only one test against measurement (Sakano et al., arXiv:1205.3005)."}, "notes": ["The bands, and so the gap, were made self-consistent with spin–orbit coupling, with no atom moved.", "The remaining notes are on the crystal's structure and ground state.", "The gap in r²SCAN is typically 20 to 30% too narrow, by our tests."], "values": {"r²SCAN_gap_without_the_coupling_eV": 3.5, "r²SCAN_gap_with_the_coupling_eV": 3.5, "valence_top_at": "Γ", "conduction_bottom_at": "Γ", "valence_spin_splitting_meV": 0, "valence_spin_splitting_coefficient_α_eV_Å": "under 0.05", "conduction_spin_splitting_meV": 0, "conduction_spin_splitting_coefficient_α_eV_Å": "under 0.05"}, "structure": {"cell": {"a": 5.456, "c": 9.342}, "sites": [["Rb", "2a", 0, 0, 0], ["In", "2b", "1/3", "2/3", 0.2041], ["Si", "2b", "1/3", "2/3", 0.8139], ["O", "2b", "1/3", "2/3", 0.9871], ["O", "6c", 0.0504, 0.384, 0.7566]], "relaxed_in": "r²SCAN", "starting_structure": "a calculated one, made by putting other elements into a structure from the Materials Project or the Crystallography Open Database and relaxing it with the learned potential PET-OMat"}, "ground_state": {"method": "r²SCAN", "program": "dft", "energy_above_hull_meV_per_atom": 51, "magnetic_order": "none"}, "notes_on_the_results": {"notes": ["Without the coupling, neither edge is a threefold level that lies clear of the other bands, so no split-off energy is given.", "Spins at the valence edge: the band's two branches lie within 1 meV of each other. Near Γ they have no splitting that is linear in k, or one with a coefficient under 0.05 eV Å. The fit gives about 0.010, which is too small to be resolved here.", "Spins at the conduction edge: the band's two branches lie within 1 meV of each other. Near Γ they have no splitting that is linear in k, or one with a coefficient under 0.05 eV Å. The fit gives about 0.010, which is too small to be resolved here."]}, "run_times": {"this_property": ["r²SCAN+SOC single point with band energies (14 atoms, 48 k-points, with a search for the band edges over many further k-points): 13 s on 16 vCPUs (AMD EPYC)."]}}